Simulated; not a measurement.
{"what": "The passage of one Ru atom through monolayer GaSe with no defect.", "series": ["Metals through monolayer GaSe with no defect (the metal changes)", "Ru through openings in monolayer GaSe (the opening changes)", "Ru through sheets with no defect (the sheet changes)"], "method": "Plane-wave PAW DFT in our DFT code, with a smooth cutoff about 450 eV, Gaussian smearing of 0.01 eV, a dipole correction and a search for lower electronic states at each minimum and top. Structures, and every value that names no other method, are from r²SCAN+rVV10 on Γ alone, at its own lattice constant. The values of HSE06+rVV10, rev-vdW-DF2, RPBE are single points at those structures, and not their own minima or saddles. HSE06's rVV10 has our DFT code's own fitted damping. RPBE has no dispersion. Each value under energies includes the change that r²SCAN+rVV10 gave on a Γ-centred 3×3 k-mesh. The periodic cell is neutral, with one guest, and the sheet free-standing, with no substrate, metal film or field. Energies are static, with no zero-point or thermal terms, and with collinear spin and no spin–orbit coupling.", "search": "The learned potential PET-MAD-S 1.6 proposed the structures: it dropped the atom on up to ten spots of each face (or of one, where they're alike) and put it at 16 random places in the sheet, all within 2.8 Å of the cell's middle, and relaxed 3 ways through, of which 1 had its minima relaxed in DFT. The minima and tops given here were then relaxed in r²SCAN+rVV10, with every atom free and the cell fixed, the tops by a climbing elastic band. The atom was also dropped on any of the usual sites that those lacked in r²SCAN+rVV10 itself. The path is the lowest over all those hops, which may be joined through copies by symmetry. Hops that looked far lower than the highest weren't climbed. No path was tried on which the atom stays behind in place of one of the sheet's, so a lower route may exist.", "lab_check": "The barriers are unchecked, as we found no measured one for a metal's passage through a known opening. Against related measurements, mostly on supported sheets or bulk crystals, r²SCAN+rVV10 missed two of our marks. Taking a top under the free atom's energy plus 0.3 eV as passable, it gave 4 of 5 reported outcomes (3 of them inferred with DFT's help), but not the only one that was blocked, Au at bilayer silica. For K on graphene it gave a binding 46% (0.46 eV) stronger, and a height just over 7% lower, than those on graphite, against marks of 25% and 7%. It met our marks on 6 bond lengths in graphene's holes (1.2% off on average; 4 are EXAFS fits of N-doped carbon powders) and on adatoms' sites and magnetism (5 of 6 right, but not Co's site).", "known_errors": "The search can miss a lower path or minimum. A second one, with other random starts and twice the effort, moved 5 of 58 random cases' barriers by over 0.1 eV: one down by 0.4 eV (53%), and four up by 8 to 14%. Another learned potential led DFT to a barrier over 0.1 eV lower in 2 of 27 (by 4 to 5%), and to such a deeper minimum in 1 of 28 (by 7% of its binding). Cells about twice as large moved 10 barriers by 0.05 eV on average (1.5% of their mean, but 45% of the smallest), and their binding energies by up to 7%, though the cases that depend most on the k-mesh weren't among them. In 4 cases VASP, on the same structures, differed by up to 0.02 eV in the barrier (at most 8%) and up to 0.13 eV in the binding energy (29% of that one).", "definitions": "A minimum counts if the guest has pulled none of the sheet's atoms from its place, or else only where no other was found. A landing is the lowest such one that an atom dropped from that side relaxed into, which can lie within the sheet, or at which the proposed paths stopped at over 2.9 Å from the middle on that side, if the way from there has the same top. A barrier is the path's top over that landing, so it leaves out the energy to get away again afterwards. The binding energy is the free atom's and the empty sheet's, less that of the deepest minimum that counts, which needn't lie on the path. A height is over the sheet's middle plane, as that lies about the atom. The solid metal is hcp Ru. An atom is out of its place if it has lost over half of its bonds or, except at a landing, if the guest has taken its site. Such exchanges weren't searched for, and can lie much deeper.", "empty_sheet": {"cell": "Ga32Se32", "unstrained_lattice_constant_A": 3.751, "faces_are_alike": true, "widest_straight_channel_radius_to_the_nuclei_A": 2.17, "cell_moment_muB": {"r²SCAN+rVV10": 0.0, "HSE06+rVV10": 0.0, "rev-vdW-DF2": 0.0, "RPBE": 0.0}, "highest_filled_and_lowest_empty_level_from_the_upper_vacuum_eV": {"r²SCAN+rVV10": [-6.15, -3.47], "HSE06+rVV10": [-6.45, -3.37]}}, "free_atom_moment_muB": {"r²SCAN+rVV10": 4.0, "HSE06+rVV10": 4.0, "rev-vdW-DF2": 4.0, "RPBE": 4.0}, "outcome": "A trap lies on the path, out of which the atom has to climb about 2.7 eV in r²SCAN+rVV10, more than the barrier from above.", "energies": {"barrier_from_above_eV": {"r²SCAN+rVV10": 0.11, "HSE06+rVV10": 0.09, "rev-vdW-DF2": 0.19, "RPBE": 0.2}, "binding_energy_eV": {"r²SCAN+rVV10": 5.05, "HSE06+rVV10": 4.88, "rev-vdW-DF2": 5.44, "RPBE": 4.36}, "top_over_the_free_atom_eV": {"r²SCAN+rVV10": -1.3, "HSE06+rVV10": -1.15, "rev-vdW-DF2": -1.67, "RPBE": -0.93}, "top_over_the_deepest_minimum_eV": {"r²SCAN+rVV10": 3.75, "HSE06+rVV10": 3.73, "rev-vdW-DF2": 3.77, "RPBE": 3.43}, "deepest_minimum_over_the_solid_metal_eV": {"r²SCAN+rVV10": 1.63}, "top_over_the_solid_metal_eV": {"r²SCAN+rVV10": 5.38}}, "agreement": {"barrier_from_above": "The 4 functionals span 0.11 eV (100% of r²SCAN+rVV10's value), and agree on the sign.", "binding_energy": "The 4 functionals span 1.08 eV (21% of r²SCAN+rVV10's value), and agree on the sign.", "top_over_the_free_atom": "The 4 functionals span 0.74 eV (57% of r²SCAN+rVV10's value), and agree on the sign."}, "landing_from_above": {"height_A": 4.0, "nearest_neighbours_A": {"Se": [2.55, 2.55, 2.55]}, "guest_hirshfeld_moment_muB": 1.76, "guest_bader_charge_e": 0.22, "largest_move_of_a_sheet_atom_A": 0.17, "cell_moment_muB": {"r²SCAN+rVV10": 2.0, "HSE06+rVV10": 2.0, "rev-vdW-DF2": 2.0, "RPBE": 2.0}, "highest_filled_and_lowest_empty_level_from_the_upper_vacuum_eV": {"r²SCAN+rVV10": [-4.36, -3.58], "HSE06+rVV10": [-4.65, -3.45]}}, "deepest_minimum": {"height_A": -0.0, "nearest_neighbours_A": {"Ga": [2.48, 2.48, 2.48, 2.48, 2.49, 2.49], "Se": [2.67, 2.67]}, "guest_hirshfeld_moment_muB": 0.0, "guest_bader_charge_e": -0.54, "largest_move_of_a_sheet_atom_A": 0.29, "cell_moment_muB": {"r²SCAN+rVV10": 0.0, "HSE06+rVV10": 0.0, "rev-vdW-DF2": 0.0, "RPBE": 0.0}, "highest_filled_and_lowest_empty_level_from_the_upper_vacuum_eV": {"r²SCAN+rVV10": [-5.5, -4.39], "HSE06+rVV10": [-5.89, -4.13]}}, "top_of_the_path": {"height_A": 3.9, "nearest_neighbours_A": {"Se": [2.48, 2.48]}, "guest_hirshfeld_moment_muB": 1.79, "guest_bader_charge_e": 0.18, "largest_move_of_a_sheet_atom_A": 0.19, "cell_moment_muB": {"r²SCAN+rVV10": 2.0, "HSE06+rVV10": 2.0, "rev-vdW-DF2": 2.0, "RPBE": 2.0}, "highest_filled_and_lowest_empty_level_from_the_upper_vacuum_eV": {"r²SCAN+rVV10": [-4.22, -3.54], "HSE06+rVV10": [-4.61, -3.41]}, "energy_of_bending_the_sheet_alone_eV": 0.18}, "path": {"about": "From above to below, in r²SCAN+rVV10, without the finer mesh. Energies count from the landing from above, and the images' include the smearing's entropy.", "steps": [{"minimum_eV": 0.0, "height_A": 4.0, "nearest_neighbours_A": {"Se": [2.55, 2.55, 2.55]}}, {"hop": "climbed", "top_eV": 0.08, "images_height_A": [4.0, 3.9, 3.19, 2.5, 2.56], "images_eV": [0.0, 0.08, -1.24, -1.57, -1.73], "images_cell_moment_muB": [2.0, 2.0, 2.0, 0.0, 0.0]}, {"minimum_eV": -1.73, "height_A": 2.56, "nearest_neighbours_A": {"Se": [2.25, 2.59, 2.59], "Ga": [2.37, 2.37]}}, {"hop": "a copy of another by symmetry", "top_eV": -0.99, "images_height_A": [2.56, 1.6, 0.52, 0.44, 0.49, -0.0, -0.46, -0.0], "images_eV": [-1.73, -0.99, -2.11, -2.48, -2.49, -2.62, -2.5, -2.62], "images_cell_moment_muB": [0.0, 2.0, 2.0, 0.0, 0.0, 0.0, 0.0, 0.0], "its_dips_relaxed": [{"minimum_eV": -2.62, "height_A": -0.0, "nearest_neighbours_A": {"Ga": [2.46, 2.46, 2.46, 2.46, 2.47, 2.47], "Se": [2.83, 2.83]}}]}, {"minimum_eV": -2.62, "height_A": 0.0, "nearest_neighbours_A": {"Ga": [2.46, 2.46, 2.46, 2.46, 2.47, 2.47], "Se": [2.83, 2.83]}}, {"hop": "climbed", "top_eV": -0.99, "images_height_A": [0.0, 0.46, 0.0, -0.49, -0.44, -0.52, -1.6, -2.56], "images_eV": [-2.62, -2.5, -2.62, -2.49, -2.48, -2.11, -0.99, -1.73], "images_cell_moment_muB": [0.0, 0.0, 0.0, 0.0, 0.0, 2.0, 2.0, 0.0], "its_dips_relaxed": [{"minimum_eV": -2.62, "height_A": 0.0, "nearest_neighbours_A": {"Ga": [2.46, 2.46, 2.46, 2.46, 2.47, 2.47], "Se": [2.83, 2.83]}}]}, {"minimum_eV": -1.73, "height_A": -2.56, "nearest_neighbours_A": {"Se": [2.25, 2.59, 2.59], "Ga": [2.37, 2.37]}}, {"hop": "climbed", "top_eV": 0.08, "images_height_A": [-2.56, -2.51, -3.15, -3.9, -4.0], "images_eV": [-1.73, -1.58, -0.99, 0.08, 0.0], "images_cell_moment_muB": [0.0, 2.0, 2.0, 2.0, 2.0]}, {"minimum_eV": 0.0, "height_A": -4.0, "nearest_neighbours_A": {"Se": [2.55, 2.55, 2.55]}}]}, "structures": {"about": "Cartesian positions in Å, from r²SCAN+rVV10, of the guest and of 24 of the sheet's atoms about its way.", "cell": [[15.003, 0.0, 0.0], [-7.501, 12.993, 0.0], [0.0, 0.0, 19.0]], "empty": ["Ga 0.00 2.17 1.22", "Ga 0.00 2.17 -1.22", "Se 1.88 1.08 2.37", "Se 1.88 1.08 -2.37", "Se 0.00 4.33 2.37", "Se 0.00 4.33 -2.37", "Ga 1.88 -1.08 1.22", "Ga 1.88 -1.08 -1.22", "Se 3.75 -2.17 2.37", "Se 3.75 -2.17 -2.37", "Ga 3.75 2.17 1.22", "Ga 3.75 2.17 -1.22", "Se -3.75 -2.17 2.37", "Se -3.75 -2.17 -2.37", "Ga -3.75 2.17 1.22", "Ga -3.75 2.17 -1.22", "Se -1.88 1.08 2.37", "Se -1.88 1.08 -2.37", "Ga 0.00 -4.33 1.22", "Ga 0.00 -4.33 -1.22", "Ga -1.88 -1.08 1.22", "Ga -1.88 -1.08 -1.22", "Se 0.00 -2.17 2.37", "Se 0.00 -2.17 -2.37"], "landing_from_above": ["Ru 0.00 0.00 3.93", "Ga 0.00 2.20 1.10", "Ga 0.00 2.19 -1.33", "Se 1.73 1.00 2.35", "Se 1.90 1.10 -2.44", "Se 0.00 4.31 2.36", "Se 0.00 4.38 -2.44", "Ga 1.91 -1.10 1.10", "Ga 1.90 -1.09 -1.33", "Se 3.74 -2.16 2.36", "Se 3.79 -2.19 -2.44", "Ga 3.72 2.15 1.29", "Ga 3.73 2.15 -1.16", "Se -3.74 -2.16 2.36", "Se -3.79 -2.19 -2.44", "Ga -3.72 2.15 1.29", "Ga -3.73 2.15 -1.16", "Se -1.73 1.00 2.35", "Se -1.90 1.10 -2.44", "Ga 0.00 -4.30 1.29", "Ga 0.00 -4.31 -1.16", "Ga -1.91 -1.10 1.10", "Ga -1.90 -1.09 -1.33", "Se 0.00 -2.00 2.35", "Se 0.00 -2.20 -2.44"], "deepest_minimum": ["Ru 1.88 1.08 0.00", "Ga 0.05 2.14 1.31", "Ga 0.05 2.14 -1.31", "Se 1.88 1.08 2.66", "Se 1.87 1.08 -2.67", "Se -0.01 4.34 2.38", "Se -0.01 4.34 -2.38", "Ga 1.87 -1.03 1.31", "Ga 1.88 -1.03 -1.31", "Se 3.75 -2.18 2.38", "Se 3.75 -2.18 -2.38", "Ga 3.70 2.14 1.31", "Ga 3.70 2.14 -1.31", "Se -3.74 -2.16 2.37", "Se -3.74 -2.16 -2.36", "Ga -3.76 2.18 1.22", "Ga -3.76 2.18 -1.21", "Se -1.89 1.09 2.38", "Se -1.89 1.09 -2.38", "Ga 0.01 -4.34 1.21", "Ga 0.01 -4.34 -1.21", "Ga -1.86 -1.07 1.21", "Ga -1.85 -1.07 -1.21", "Se 0.00 -2.18 2.38", "Se 0.00 -2.18 -2.38"], "top_of_the_path": ["Ru -0.43 -0.25 3.84", "Ga 0.02 2.22 1.11", "Ga 0.03 2.19 -1.31", "Se 1.71 0.99 2.40", "Se 1.90 1.10 -2.46", "Se 0.01 4.34 2.36", "Se 0.00 4.38 -2.43", "Ga 1.93 -1.09 1.11", "Ga 1.91 -1.07 -1.31", "Se 3.76 -2.16 2.36", "Se 3.79 -2.19 -2.43", "Ga 3.68 2.12 1.28", "Ga 3.72 2.15 -1.17", "Se -3.72 -2.15 2.40", "Se -3.76 -2.17 -2.40", "Ga -3.80 2.18 1.25", "Ga -3.75 2.17 -1.19", "Se -1.81 1.10 2.28", "Se -1.89 1.10 -2.39", "Ga -0.01 -4.38 1.25", "Ga 0.00 -4.33 -1.19", "Ga -1.88 -1.08 1.18", "Ga -1.88 -1.09 -1.26", "Se 0.05 -2.11 2.28", "Se 0.01 -2.19 -2.39"]}, "run_times": ["relaxation with r²SCAN+rVV10 in our DFT code (4 atoms): 10 s on 8 vCPUs (AMD EPYC).", "starting structures, relaxed by the learned potential PET-MAD-S 1.6 (64 atoms): 26 s on 4 vCPUs (AMD EPYC).", "r²SCAN+rVV10 relaxations in our DFT code, with searches for lower electronic states, 12 runs (64 to 65 atoms): 39 to 773 s each on 16 vCPUs (AMD EPYC).", "a search for resting places and paths, by the learned potential PET-MAD-S 1.6 (65 atoms): 310 s on 8 vCPUs (Intel Xeon).", "r²SCAN+rVV10 climbing elastic band in our DFT code, with a search for lower electronic states at its top, 4 runs (65 atoms): 632 to 1,549 s each on 16 vCPUs (AMD EPYC).", "single points in our DFT code, with searches for lower electronic states, by r²SCAN+rVV10, rev-vdW-DF2, RPBE, 5 runs (1 to 65 atoms): 30 to 351 s each on 16 vCPUs (AMD EPYC).", "HSE06+rVV10 single point in our DFT code, started from r²SCAN+rVV10's, with searches for lower electronic states, 5 runs (1 to 65 atoms): 24 to 33 s each on one H200.", "single points in our DFT code, with searches for lower electronic states, by r²SCAN+rVV10 (64 atoms): 34 s on 16 vCPUs (AMD EPYC).", "r²SCAN+rVV10 relaxation of the solid metal in our DFT code (2 atoms): 10 s on 8 vCPUs (AMD EPYC)."]}